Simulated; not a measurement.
{"formula": "Yb2Zn3Ge3", "space_group": "C2/m", "property": "plasma frequency and Fermi velocity", "method": {"name": "r²SCAN", "program": "The DFT code and BoltzTraP2 26.3.1", "known_error": "In our tests on 28 metals, its plasma frequencies missed the measured ones by 13% in the median and were mostly too high, most of all in the magnets Fe and FeSn, at 1.7 and 2.6 times the measured."}, "notes": ["BoltzTraP2 interpolated the bands from 4057 irreducible k-points. The sums over the Fermi surface are at 300 K, without spin–orbit coupling. The plasma frequency is Drude's, unscreened. All electrons are taken to have one mean free path λ, which isn't calculated. Correlations that make electrons heavier are left out.", "The remaining notes are on the crystal's structure and ground state.", "r²SCAN binds trivalent Yb too weakly, by about 0.6 eV for each Yb atom beyond its usual error, and divalent YbCl₂ by 0.4, in our tests against measurement. It also puts Yb's filled 4f levels too high, which narrows the gap of a compound of divalent Yb or closes it."], "caution": "The crystal's structure or ground state is in some doubt; see the notes after the results.", "values": {"plasma_frequency_eV": 2.34, "rms_fermi_velocity_1e5_m_per_s": 2.83, "resistivity_times_mean_free_path_1e-16_ohm_m2": 27.0, "lowest_plasma_frequency_eV": 2.0, "highest_plasma_frequency_eV": 2.86, "resistivity_times_mean_free_path_along_best_axis_1e-16_ohm_m2": 18.0, "resistivity_times_mean_free_path_along_worst_axis_1e-16_ohm_m2": 38.0}, "structure": {"cell": {"a": 15.644, "b": 4.259, "c": 11.404, "beta": 126.16}, "sites": [["Yb", "4i", 0.0666, 0, 0.4119], ["Yb", "4i", 0.2374, 0, 0.8316], ["Zn", "4i", 0.0774, 0, 0.1419], ["Zn", "4i", 0.2665, 0, 0.4], ["Zn", "4i", 0.4395, 0, 0.1719], ["Ge", "4i", 0.1205, 0, 0.9641], ["Ge", "4i", 0.3463, 0, 0.6793], ["Ge", "4i", 0.4146, 0, 0.3753]], "relaxed_in": "r²SCAN", "starting_structure": "a calculated one from the Materials Project"}, "ground_state": {"method": "r²SCAN", "program": "dft", "energy_above_hull_meV_per_atom": 0, "magnetic_order": "none"}, "notes_on_the_results": {"notes": ["The plasma frequency is 2.86 eV along b, 2.06 at 18° from a and 2.00 at 18° from the normal to the ab plane, with a root mean square of 2.34. On their own k-mesh, these sums have 0.50 states per eV and atom at the Fermi level.", "The resistivity times λ is 18.0 × 10⁻¹⁶ Ω m² along b, 34.4 normal to the bc plane and 38.0 along c, with a harmonic mean of 27.0.", "The remaining notes are on the crystal's structure and ground state.", "Spin–orbit coupling takes the ground state's density of states at the Fermi level from 0.55 to 2.03 per eV per atom. So large a change may come from a sharp peak, and is then unreliable."]}, "run_times": {"this_property": ["r²SCAN single point with band energies, 14 runs (16 atoms, 180 k-points): from 22 s (bands at 69 k-points) to 69 s (bands at 811 k-points) on 16 vCPUs (AMD EPYC), summing to 13 min.", "BoltzTraP2, band interpolation and Boltzmann transport, 4 runs (16 atoms, 30 bands): from 6 s (69 irreducible k-points) to 18 s (1,440 irreducible k-points) on 4 vCPUs (AMD EPYC), summing to 37 s.", "BoltzTraP2, band interpolation and Boltzmann transport (16 atoms, 31 bands, 4,057 irreducible k-points): 62 s on 32 vCPUs (AMD EPYC).", "Together these used 4.0 vCPU-hours."]}}